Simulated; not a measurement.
{"formula": "AgGaS2", "space_group": "I-42d", "property": "an insulator's quasiparticle gap, with spin–orbit coupling", "method": {"name": "G₀W₀ with spin–orbit coupling, starting from the crystal as relaxed in r²SCAN", "program": "dft", "run_in": "G₀W₀ with spin–orbit coupling", "as_run": ["G₀W₀ from r²SCAN, by the DFT code, on the structure that r²SCAN relaxed in the DFT code, with the screening's full dependence on frequency and without phonons. Each band edge is then moved as spin–orbit coupling moves it in r²SCAN."], "by_quantity": ["band gap, least direct gap: G₀W₀ from r²SCAN, plus r²SCAN's shift by spin–orbit coupling"], "in_general": "One step of many-body perturbation theory corrects the band edges, usually r²SCAN's. With elements beyond Ni, each then moves as spin–orbit coupling moves it in r²SCAN. Excitons and phonons are left out. On 23 heavy-atom crystals it missed measured gaps by 0.2 eV on average and 0.9 at worst, mostly too wide. Beyond those, CsF's was 0.8 too narrow. Those tests extrapolated the basis, where this calculation takes the DFT code's correction for it, and their errors needn't hold where compact d or f levels form a band edge. The DFT code calculates the quasiparticle levels, and r²SCAN's with and without the coupling. Our own scripts extrapolate the first in k-points, apply the DFT code's correction for the incomplete basis, interpolate them onto the crystal's denser bands, and add the coupling's effect.", "caveats": ["No parameter was fitted to measurement, but r²SCAN is G₀W₀'s usual start here because it came nearest to measured gaps in tests, which may have included this crystal."]}, "notes": ["G₀W₀ from r²SCAN, by the DFT code, on the structure that r²SCAN relaxed in the DFT code, with the screening's full dependence on frequency and without phonons. Each band edge is then moved as spin–orbit coupling moves it in r²SCAN."], "caution": "Some of these results are doubtful; see the notes after them.", "values": {"band_gap_by_G₀W₀_plus_r²SCAN's_shift_by_spin–orbit_coupling_in_eV": 2.58, "least_direct_gap_by_G₀W₀_plus_r²SCAN's_shift_by_spin–orbit_coupling_in_eV": 2.58, "excess_of_the_least_direct_gap_over_the_band_gap_by_G₀W₀_plus_r²SCAN's_shift_by_spin–orbit_coupling_in_eV": 0}, "structure": {"cell": {"a": 5.758, "c": 10.384}, "sites": [["Ag", "4a", 0, 0, 0], ["Ga", "4b", 0, 0, 0.5], ["S", "8d", 0.2894, 0.25, 0.125]], "relaxed_in": "r²SCAN", "starting_structure": "a measured one from the Crystallography Open Database"}, "notes_on_the_results": {"notes": ["Band gap in G₀W₀, with spin–orbit coupling: 2.58 eV, direct, at Γ. Without the coupling the band gap is 2.59 eV. The steps and the error that follow are of that gap.", "In r²SCAN, G₀W₀'s two edge states lie 1.57 eV apart. With bare exact exchange in place of r²SCAN's exchange and correlation they would lie 8.8 eV apart, so screening takes back 6.2 eV. The quasiparticles' weights Z are 0.76 at the top and 0.80 at the bottom.", "Convergence: 32 k-points, with the screening and the empty bands cut off at 100 eV, give an unconverged 2.22 eV between the final edge states. Extrapolating the mesh, from 16 and 32 points, changes that by +0.05 eV. The DFT code's own correction for the incomplete basis, taken from two further runs on that finer mesh, one without it and one with it and with the program's own choice of bands and screening cutoff, changes those states' separation by +0.32 eV. The numerical error is about ±0.25 eV, mostly from the basis. That error's share from the basis isn't measured for this crystal, but is taken as 40% of the correction, and at least 0.25 eV.", "The compact d levels of Ag converge very slowly with the basis in GW, so where they form a band edge, the gap rests on the DFT code's correction for that basis, and may be off by a few tenths of an eV."], "on_the_method": {"caveats": ["The compact d levels of Ag converge very slowly with the basis in GW, so where they form a band edge, the gap rests on the DFT code's correction for that basis, and may be off by a few tenths of an eV.", "The numerical error is about ±0.25 eV, mostly from the basis. That error's share from the basis isn't measured for this crystal, but is taken as 40% of the correction, and at least 0.25 eV."], "uncertainty_of_the_calculation": {"band gap": "0.25 eV"}}}, "run_times": {"this_calculation": ["G₀W₀@r²SCAN quasiparticle energies with their ground state, 2 runs (8 atoms, 435 bands, 100 eV screening cutoff): 2.2 min (16 k-points) and 13 min (32 k-points) on 4 vCPUs (Intel Xeon).", "G₀W₀@r²SCAN quasiparticle energies without the basis correction, with their ground state (8 atoms, 32 k-points, 435 bands, 100 eV screening cutoff): 31 s on 4 vCPUs (Intel Xeon).", "G₀W₀@r²SCAN quasiparticle energies with the basis correction, with their ground state (8 atoms, 32 k-points, 270 bands, 101 eV screening cutoff): 29 s on 4 vCPUs (Intel Xeon).", "r²SCAN single point with band energies, 2 runs (8 atoms, 75 k-points): 10 s (bands at 1 k-point) and 11 s (bands at 5 k-points) on 4 vCPUs (Intel Xeon).", "r²SCAN+SOC single point with band energies (8 atoms, 75 k-points, with a search for the band edges over many further k-points): 38 s on 16 vCPUs (Intel Xeon).", "Together these used 76 vCPU-minutes."]}}